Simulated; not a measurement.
{"formula": "Sr6RhBi2", "space_group": "P-62m", "property": "electric field gradients and quadrupole couplings", "method": {"name": "r²SCAN+rVV10", "program": "dft", "known_error": "In our tests on 74 crystals, none a known magnet or with a U, 83 quadrupole couplings lay typically 10% from the measured ones, but small ones can be far off, and in four salts with nearly degenerate d orbitals Fe's Mössbauer splittings were mostly 1.6 to 3 times too large."}, "notes": ["The gradients are for atoms at rest. Vzz is the tensor's principal value of largest size. A coupling is the size of eQVzz/h, for the isotope's tabulated quadrupole moment Q (Stone, IAEA, INDC(NDS)-0833, 2021, and for Bi arXiv:2503.19488). A site's number counts its element's sites in the structure's order. The gradients are calculated with harder PAW data than usual, which can change the gradients at elements other than Bi by about a tenth.", "Spin–orbit coupling is left out, which can move the gradients at and beside Bi. In our tests it moved some heavy elements' by next to nothing, and Bi's in Bi₂Se₃ by over half.", "The gradients are those of the magnetic state, whose order, uneven filling of the orbitals or slight distortion can give a site a gradient or an asymmetry that the structure's symmetry forbids. Where it makes a site's atoms differ, the largest is given. An NQR line leaves out the hyperfine field of that order, which would split it.", "The remaining notes are on the crystal's structure and ground state.", "r²SCAN+rVV10 can give a metal moments that are too large, or that the real one lacks, and can choose the wrong order."], "caution": "Some of these results are doubtful; see the notes after them.", "structure": {"cell": {"a": 8.814, "c": 4.786}, "sites": [["Sr", "3f", 0.4047, 0, 0], ["Sr", "3g", 0.7595, 0, 0.5], ["Rh", "1a", 0, 0, 0], ["Bi", "2d", "1/3", "2/3", 0.5]], "relaxed_in": "r²SCAN+rVV10", "starting_structure": "a calculated one from the Alexandria database"}, "values": {"sites": {"Sr1": {"Vzz_1e21_V_per_m2": 1.74, "asymmetry": 0.63, "isotope": "87Sr", "quadrupole_coupling_size_MHz": 12.9, "highest_NQR_line_MHz": 2.07}, "Sr2": {"Vzz_1e21_V_per_m2": 2.69, "asymmetry": 0.81, "isotope": "87Sr", "quadrupole_coupling_size_MHz": 19.8, "highest_NQR_line_MHz": 3.12}, "Rh": {"Vzz_1e21_V_per_m2": null}, "Bi": {"Vzz_1e21_V_per_m2": -0.86, "asymmetry": 0.0, "Vzz_axis": "along c", "isotope": "209Bi", "quadrupole_coupling_size_MHz": 8.81, "highest_NQR_line_MHz": 1.47}}}, "ground_state": {"method": "r²SCAN+rVV10", "program": "dft", "energy_above_hull_meV_per_atom": 56, "magnetic_order": "antiferromagnetic"}, "notes_on_the_results": {"notes": ["In 10²¹ V/m², Vzz comes out as +0.78 (asymmetry 0.00) at Rh. That isn't given as a value, since it changes much with the k-points.", "At Bi, a coarser mesh of k-points changes the gradient by 9%.", "At Sr1 and Sr2, a coarser mesh of k-points may change the gradient by up to a quarter, or by 0.04 × 10²¹ V/m² where it is small.", "Where the asymmetry is near 1, Vzz's sign and axis say little.", "The remaining notes are on the crystal's structure and ground state.", "The ground state leaves out spin–orbit coupling, which is strong on Rh, and can change or remove the moments, and with them the order and any gap."]}, "run_times": {"this_property": ["r²SCAN+rVV10 single point with electric field gradients, 2 runs (18 atoms, spin-polarised, 800 eV cutoff): 4.0 min (6×6×6 k-mesh) and 5.4 min (448 k-points) on 16 vCPUs (AMD EPYC).", "r²SCAN+rVV10 single point, 2 runs (18 atoms, 6×6×6 k-mesh, spin-polarised): 1.7 to 1.9 min each on 16 vCPUs (AMD EPYC).", "Together these used 3.4 vCPU-hours."]}}